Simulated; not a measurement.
{"formula": "K2LiGa3F12", "space_group": "R-3m", "property": "relaxed structure and formation energy", "method": {"name": "r²SCAN", "program": "dft", "known_error": "On oxides and halides in our tests, it missed measured formation enthalpies by 0.07 eV per atom and volumes by 1% on average. Its competing phases and elements may have used any of our builds. Put on one zero, their energies agreed within 0.13 meV per atom in nine of ten, but about one magnetic run in fifty ended in another state."}, "notes": ["A learned potential took the relaxation's first steps, and DFT finished it. No distortion of lower symmetry was looked for, except any that an order of spins or orbitals brings, so the crystal may be unstable against one.", "The hull is built from a list of measured and predicted phases of these elements, in the same method. Most of those were relaxed by a learned potential and then loosely by DFT, which in a few left the potential's cell as it was.", "A label such as F1 counts that element's sites, in the structure's order.", "The formation energy is relative to bcc K, bcc Li, α-Ga and F₂ molecules.", "Our list of phases has no other structure of this formula, so none was compared.", "The gap of a halide in r²SCAN is typically 25 to 35% too narrow, by our tests."], "values": {"formation_energy_eV_per_atom": -2.996, "energy_above_hull_meV_per_atom": 27, "cohesive_energy_eV_per_atom": 4.24, "band_gap_eV": 6.36, "gap_is_direct": false, "least_direct_gap_eV": 6.48, "density_g_per_cm3": 3.38, "volume_Å3_per_atom": 14.25, "magnetic_order": "none", "dimensions_of_bonding": 3, "is_polar": false, "nearest_neighbours_Å": {"Ga–F": 1.82, "Li–F": 2.02, "K–F": 2.82}, "neighbours": {"K": "9 F (3 at 2.82, 3 at 3.24 and 3 at 3.34 Å) [6 more F at 3.70 Å]", "Li": "6 F at 2.02 Å [LiF₆ octahedron, angles 85 to 95°]", "Ga": "6 F (2 at 1.82 and 4 at 1.92 Å) [GaF₆ octahedron]", "F1": "2 Ga at 1.92 Å (139° apart) and 2 K at 3.24 and 3.34 Å", "F2": "1 Ga at 1.82 Å, 1 Li at 2.02 Å and 1 K at 2.82 Å"}, "shortest_distances_of_other_pairs_Å": {"Li–Ga": 3.53, "Ga–Ga": 3.6, "K–Ga": 3.8}, "lowest_mixture_of_other_formulas": [{"formula": "K2LiGaF6", "space_group": "Fm-3m", "share_of_atoms": 0.556, "formation_energy_eV_per_atom": -3.12, "structure_is_from": "the Materials Project"}, {"formula": "GaF3", "space_group": "R-3c", "share_of_atoms": 0.444, "formation_energy_eV_per_atom": -2.903, "structure_is_from": "the Materials Project"}], "energy_above_that_mixture_meV_per_atom": 27}, "structure": {"cell": {"a": 7.209, "c": 17.098}, "sites": [["K", "6c", 0, 0, 0.3528], ["Li", "3a", 0, 0, 0], ["Ga", "9d", 0.5, 0, 0.5], ["F", "18h", 0.1284, 0.8716, 0.188], ["F", "18h", 0.137, 0.863, 0.9377]], "relaxed_in": "r²SCAN", "before_relaxation": {"source": "a calculated one from the Alexandria database", "space_group": "R-3m", "cell": {"a": 7.341, "c": 17.315}, "sites": [["K", "6c", 0, 0, 0.3573], ["Li", "3a", 0, 0, 0], ["Ga", "9d", 0.5, 0, 0.5], ["F", "18h", 0.1294, 0.8706, 0.1871], ["F", "18h", 0.1388, 0.8612, 0.9381]]}}, "notes_on_the_results": {"notes": ["Through its 6 F, Li shares corners with 6 Ga. Through its 6 F, Ga shares corners with 2 Li and 4 Ga (Ga–F–Ga 139°). That count leaves out K.", "No moments survive from a start with parallel spins.", "The band gap is indirect, from a point near k = (0.27, 0, 1.3) to Γ. The least direct gap lies at Γ. Here k is in the reciprocal axes of the conventional cell."]}, "run_times": {"relaxation_and_ground_state": ["The learned potential PET-MAD, first guess at the structure, which DFT may not use (18 atoms): 11 s on 4 vCPUs (AMD EPYC).", "r²SCAN single point, 2 runs (18 atoms): 11 s (175 k-points) and 23 s (50 k-points, spin-polarised) on 4 vCPUs (Intel Xeon).", "r²SCAN relaxation (18 atoms, 50 k-points, 6 steps): 11 s on 4 vCPUs (Intel Xeon).", "r²SCAN single point with band energies, 3 runs (18 atoms, 50 k-points): from 10 s (bands at 14 k-points) to 21 s (bands at 33 k-points) on 4 vCPUs (Intel Xeon), summing to 49 s.", "Together these used 7.0 vCPU-minutes."]}}